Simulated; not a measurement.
{"formula": "CdPH", "space_group": "Ama2", "property": "band gap", "method": {"name": "HSE06, without phonons or spin–orbit coupling, but for the values that name the coupling", "program": "dft", "known_error": "In our tests on 27 semiconductors to which it gave under 1 eV, HSE06 missed the measured gap by 0.2 eV on average."}, "notes": ["Coordinates of k are in the reciprocal axes of the conventional cell."], "values": {"band_gap_eV": 0.79, "gap_type": "indirect", "valence_top_at": "Γ", "conduction_bottom_at": "zone-boundary point k = (0, 0, 1)", "least_direct_gap_eV": 1.44, "least_direct_gap_at": "Γ", "band_gap_with_spin_orbit_eV": 0.79}, "structure": {"cell": {"a": 6.6, "b": 5.774, "c": 5.815}, "sites": [["Cd", "4a", 0, 0, 0], ["P", "4b", 0.25, 0.2201, 0.2909], ["H", "4b", 0.25, 0.0458, 0.4631]], "relaxed_in": "r²SCAN", "starting_structure": "a calculated one from the Alexandria database"}, "ground_state": {"method": "r²SCAN", "program": "dft", "energy_above_hull_meV_per_atom": 20, "band_gap_eV": 0.36, "magnetic_order": "none"}, "notes_on_the_results": {"notes": ["Spin–orbit coupling doesn't change the gap in r²SCAN on this structure, and so is taken not to change HSE06's."]}, "run_times": {"this_property": ["HSE06 single point (6 atoms, 128 k-points): 14 s on 16 vCPUs (Intel Xeon).", "r²SCAN+SOC single point with band energies (6 atoms, 144 k-points, with a search for the band edges over many further k-points): 20 s on 16 vCPUs (Intel Xeon).", "Together these used 9.1 vCPU-minutes.", "Of these, the runs added for a study of the band edges with spin–orbit coupling (methods run: r²SCAN+SOC) used 5.3 vCPU-minutes.", "A calculation may also rest on runs that weren't added for it."]}}